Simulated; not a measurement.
{"material": "amorphous SiO₂/largely crystalline HfO₂ with an oxide layer of 50% Al and 50% W", "family": "dipole layers between amorphous silica and largely crystalline hafnia", "design": {"dopant": "Al", "codopant": "W", "share": 50}, "added_cations_1e14_per_cm2": {"Al": 3.63, "W": 3.63}, "method": "Learned potentials made this structure. NEP89 quenched the two films, and PET-MAD relaxed them, and then, with every mass set to 25 u, melted the middle of the stack at 5000 K, held it at 3200 K for 4.5 ps, cooled it to 1400 K in 9 ps and then to 100 K, and relaxed it. r²SCAN at 500 eV (PAW, Γ point, dipole correction) then relaxed it for up to 12 steps, towards 0.12 eV/Å. Atoms tagged 0 stayed where the potentials put them, and those tagged 2 moved as one body. The undoped stacks' and crystalline oxides' values were calculated beforehand in the DFT code, with the same PAW files. A threshold shift is the vacuum step of a blank, which is the same stack with a layer of HfO₂, less this stack's.", "check_against_measurements": "This method missed its check: for six elements, differences between mean shifts were 0.32 V off, where 0.25 was allowed and predicting no change gives 0.44. That supports a large change's direction, and not its size. The other quantities are unchecked. Measured with Al alone, in other stacks: +40 mV for each 10¹⁴/cm² (Suarez-Segovia et al., IEEE Electron Device Letters), and +0.12 V for 0.56 nm of its oxide (Zheng et al., IEEE Transactions on Electron Devices, 2022). No measured shift was compared for W.", "limits": "There is no silicon channel, gate metal or fixed charge, and the layer was put at the interface by hand. The potentials have no explicit long-range electrostatics. PET-MAD's energies favour large dipoles more than r²SCAN's do, so it probably exaggerates differences between layers. The slab's free faces can set its gap. The melt's height is fixed by an assumed volume for each oxide, which the added thickness mostly repeats.", "note": "This is one small glass. Its step scatters from glass to glass by 0.6 to 1.2 V, depending on the layer, so only the mean of many is a prediction. A state's shares are as the DFT code divides it among the atoms, and another division would give other shares.", "zero_of_the_shifts": "The blank only adds HfO₂ to HfO₂, which should shift nothing, yet its vacuum step lies 0.26 ± 0.05 V from that of the stack with no layer, for an unknown cause. So the zero of these shifts is unsure by about that much, and those from the blank were mostly more negative than the measured ones.", "threshold_shift_of_all_cells_V": {"mean": 0.095, "standard_error": 0.073, "cells": 124, "mean_from_the_stack_with_no_layer": 0.362}, "r2SCAN": {"vacuum_step_hafnia_less_silica_eV": -2.247, "slab_gap_eV": 3.428, "highest_filled_state_shares": {"O": 0.95, "Si": 0.0, "Hf": 0.03, "W": 0.01, "Al": 0.0}, "lowest_empty_state_shares": {"O": 0.37, "Si": 0.01, "Hf": 0.07, "W": 0.54, "Al": 0.0}, "threshold_shift_V": 1.499, "largest_force_left_eV_per_angstrom": 0.114, "dopants": {"Al": {"effective_coordination_number": 4.38, "oxygen_bond_angstrom": 1.794, "share_of_its_oxygens_on_Si": 0.24, "share_of_its_oxygens_on_Hf": 0.59}, "W": {"effective_coordination_number": 4.48, "oxygen_bond_angstrom": 1.839, "share_of_its_oxygens_on_Si": 0.16, "share_of_its_oxygens_on_Hf": 0.47}}, "Si_O_Si_bridges": 45, "oxygens_on_one_Si": 6, "O_O_bonds": 0}, "structure_from_the_learned_potentials": {"cell_angstrom": [10.5, 10.5, 29.0], "elements": "O Si Si O Si Si O O O O O O O O Si Si O Si O O Si O Si O O O O O O O O O Si Si Si Si O Si O O O O O O O O O Si Si Si O O Si O Si Si Si O O Si O Si O O O O O O O O Si O O O O Hf O Hf Hf O O Hf O O Hf O O O O O O O O O Hf O O O O Hf Hf O Hf Hf Hf O O Hf O Hf O O Hf Hf Hf O Hf O Hf Hf O Hf O O O O O O O O O O O O Hf O O Hf O O Hf Hf O O O O O W O Al Al O O W O O O O O O O Al O Al W O O O O W", "tags": "00111101010010011110101010000111100000111001111110000100010111100000100121211221211121122222111212121221122221222221121211111112212111122221121211111111111111111111111111", "positions_angstrom": [[3.792, 8.636, 7.401], [7.759, 6.128, 5.668], [9.843, 1.032, 9.123], [5.539, 7.339, 14.43], [10.477, 8.684, 8.638], [1.476, 8.405, 11.442], [2.529, 9.743, 5.472], [4.018, 5.218, 9.581], [0.84, 8.974, 7.275], [9.571, 7.373, 8.624], [9.82, 1.981, 7.804], [0.315, 0.647, 5.784], [0.847, 8.445, 9.964], [5.934, 2.507, 5.378], [5.158, 8.145, 8.142], [7.485, 1.69, 11.101], [7.557, 3.293, 11.431], [3.178, 1.179, 8.835], [5.372, 10.134, 14.938], [5.305, 6.587, 7.76], [1.006, 0.879, 11.692], [7.894, 6.068, 7.279], [4.713, 5.047, 11.059], [7.062, 10.428, 5.332], [6.577, 3.336, 9.083], [6.581, 5.103, 5.22], [7.075, 1.338, 7.53], [5.059, 8.904, 5.095], [7.426, 7.683, 5.259], [5.175, 8.513, 9.697], [3.051, 8.267, 11.176], [6.227, 1.124, 10.218], [7.315, 4.296, 10.169], [0.003, 4.905, 5.807], [1.467, 10.311, 6.557], [2.9, 5.617, 5.601], [6.392, 8.9, 7.4], [5.436, 4.038, 5.685], [4.419, 3.465, 11.427], [4.037, 5.963, 12.177], [8.7, 1.548, 10.08], [0.161, 3.307, 5.654], [8.515, 2.015, 5.481], [6.285, 5.386, 10.793], [1.092, 9.82, 12.13], [0.658, 1.019, 10.094], [2.801, 2.567, 9.576], [9.0, 1.589, 13.42], [6.077, 1.815, 8.716], [7.073, 1.446, 5.911], [10.377, 5.223, 7.406], [4.625, 1.343, 8.109], [3.629, 8.592, 5.765], [8.632, 5.008, 9.537], [6.535, 8.962, 5.761], [9.963, 1.967, 6.184], [4.356, 5.309, 8.025], [2.382, 1.685, 11.973], [9.2, 5.596, 5.086], [2.856, 3.021, 11.157], [3.418, 10.498, 9.938], [4.19, 9.298, 10.714], [9.535, 9.993, 8.741], [1.372, 5.433, 5.133], [4.016, 4.548, 5.014], [2.956, 5.472, 7.226], [5.168, 4.098, 7.3], [2.117, 0.875, 7.63], [10.352, 1.58, 12.565], [3.246, 7.139, 5.193], [9.157, 5.873, 8.259], [7.773, 0.983, 12.521], [4.291, 7.48, 23.986], [7.15, 7.259, 16.557], [0.793, 10.294, 23.941], [6.071, 10.315, 19.931], [1.004, 3.878, 20.111], [0.793, 3.674, 22.451], [4.293, 8.926, 22.464], [4.317, 4.937, 15.592], [6.045, 5.089, 21.97], [2.49, 5.317, 19.862], [9.108, 4.514, 18.195], [4.353, 6.492, 19.871], [4.292, 3.673, 22.453], [2.519, 9.274, 18.396], [2.323, 6.722, 18.316], [6.045, 10.339, 21.98], [0.792, 5.04, 23.926], [7.79, 10.293, 23.94], [7.795, 5.041, 23.926], [2.543, 5.088, 21.97], [0.634, 6.476, 20.072], [4.597, 1.209, 19.801], [4.114, 7.967, 18.493], [7.79, 2.236, 23.982], [7.54, 1.147, 19.625], [7.79, 7.48, 23.985], [5.926, 8.936, 18.418], [6.042, 6.336, 23.556], [7.873, 8.235, 18.102], [4.29, 2.234, 23.984], [0.793, 8.928, 22.466], [0.989, 2.682, 18.397], [7.832, 2.872, 18.591], [2.543, 2.559, 22.169], [9.543, 7.813, 22.174], [7.792, 8.927, 22.465], [9.541, 10.34, 21.984], [5.909, 5.173, 19.694], [6.042, 7.813, 22.173], [2.542, 10.34, 21.982], [9.542, 6.334, 23.556], [9.541, 1.092, 23.565], [2.542, 6.335, 23.556], [0.674, 9.143, 20.369], [9.239, 5.625, 19.9], [0.792, 2.236, 23.981], [9.622, 0.23, 19.928], [6.042, 1.088, 23.563], [3.094, 8.79, 14.19], [0.783, 8.069, 18.718], [0.955, 4.314, 17.082], [0.983, 1.118, 20.045], [7.775, 4.051, 20.318], [2.777, 1.785, 18.386], [7.496, 6.579, 19.654], [9.541, 2.561, 22.171], [4.296, 10.292, 23.938], [4.117, 7.192, 16.634], [4.293, 5.039, 23.926], [9.405, 5.499, 15.471], [0.326, 1.228, 16.844], [5.835, 5.577, 17.708], [2.632, 5.582, 16.497], [9.543, 5.088, 21.969], [6.04, 2.56, 22.17], [7.791, 3.675, 22.452], [2.543, 7.814, 22.174], [3.193, 4.307, 18.18], [2.739, 0.217, 19.833], [2.542, 1.09, 23.564], [7.929, 9.214, 20.22], [0.792, 7.48, 23.985], [8.122, 2.003, 16.702], [8.714, 3.006, 14.056], [4.195, 3.93, 20.383], [4.773, 8.935, 13.879], [7.935, 9.808, 16.773], [8.451, 4.681, 14.213], [2.362, 5.672, 12.551], [9.438, 5.74, 13.157], [9.587, 6.966, 18.145], [9.17, 0.597, 16.452], [5.872, 3.272, 18.576], [1.167, 7.058, 12.347], [5.007, 9.593, 12.098], [10.205, 8.227, 14.322], [0.825, 6.737, 16.232], [9.218, 0.497, 14.652], [6.871, 5.036, 14.904], [10.12, 5.517, 17.041], [9.83, 9.618, 18.195], [4.179, 2.817, 18.922], [5.774, 6.085, 15.906], [9.634, 2.011, 18.909], [1.937, 4.266, 11.606], [4.245, 9.207, 20.353], [1.896, 5.66, 14.292], [0.139, 6.586, 14.296]]}, "structure_after_r2SCAN": {"cell_angstrom": [10.5, 10.5, 29.0], "elements": "O Si Si O Si Si O O O O O O O O Si Si O Si O O Si O Si O O O O O O O O O Si Si Si Si O Si O O O O O O O O O Si Si Si O O Si O Si Si Si O O Si O Si O O O O O O O O Si O O O O Hf O Hf Hf O O Hf O O Hf O O O O O O O O O Hf O O O O Hf Hf O Hf Hf Hf O O Hf O Hf O O Hf Hf Hf O Hf O Hf Hf O Hf O O O O O O O O O O O O Hf O O Hf O O Hf Hf O O O O O W O Al Al O O W O O O O O O O Al O Al W O O O O W", "tags": "00111101010010011110101010000111100000111001111110000100010111100000100121211221211121122222111212121221122221222221121211111112212111122221121211111111111111111111111111", "positions_angstrom": [[3.792, 8.636, 7.401], [7.759, 6.128, 5.668], [9.825, 1.034, 9.116], [5.456, 7.446, 14.307], [10.466, 8.688, 8.624], [1.47, 8.433, 11.41], [2.529, 9.743, 5.472], [4.01, 5.213, 9.578], [0.84, 8.974, 7.275], [9.564, 7.375, 8.625], [9.82, 1.981, 7.804], [0.315, 0.647, 5.784], [0.864, 8.452, 9.933], [5.934, 2.507, 5.378], [5.158, 8.145, 8.142], [7.46, 1.7, 11.075], [7.546, 3.302, 11.418], [3.175, 1.188, 8.82], [5.189, 10.266, 14.935], [5.305, 6.587, 7.76], [0.986, 0.895, 11.667], [7.894, 6.068, 7.279], [4.702, 5.046, 11.051], [7.062, 10.428, 5.332], [6.569, 3.347, 9.074], [6.581, 5.103, 5.22], [7.075, 1.338, 7.53], [5.059, 8.904, 5.095], [7.426, 7.683, 5.259], [5.171, 8.523, 9.699], [3.052, 8.293, 11.184], [6.204, 1.135, 10.201], [7.306, 4.307, 10.156], [0.003, 4.905, 5.807], [1.467, 10.311, 6.557], [2.9, 5.617, 5.601], [6.392, 8.9, 7.4], [5.436, 4.038, 5.685], [4.406, 3.467, 11.434], [4.012, 5.968, 12.157], [8.678, 1.548, 10.066], [0.161, 3.307, 5.654], [8.515, 2.015, 5.481], [6.274, 5.389, 10.787], [1.065, 9.835, 12.103], [0.647, 1.032, 10.075], [2.802, 2.575, 9.562], [8.97, 1.606, 13.37], [6.073, 1.824, 8.701], [7.073, 1.446, 5.911], [10.377, 5.223, 7.406], [4.625, 1.343, 8.109], [3.629, 8.592, 5.765], [8.63, 5.01, 9.537], [6.535, 8.962, 5.761], [9.963, 1.967, 6.184], [4.356, 5.309, 8.025], [2.369, 1.687, 11.961], [9.2, 5.596, 5.086], [2.848, 3.02, 11.141], [3.392, 10.506, 9.924], [4.182, 9.326, 10.693], [9.523, 9.993, 8.741], [1.372, 5.433, 5.133], [4.016, 4.548, 5.014], [2.956, 5.472, 7.226], [5.168, 4.098, 7.3], [2.117, 0.875, 7.63], [10.33, 1.598, 12.534], [3.246, 7.139, 5.193], [9.157, 5.873, 8.259], [7.742, 0.988, 12.492], [4.158, 7.548, 23.822], [7.088, 7.314, 16.382], [0.66, 10.363, 23.777], [5.935, 10.36, 19.767], [0.863, 3.94, 19.964], [0.66, 3.743, 22.287], [4.16, 8.994, 22.3], [4.24, 5.018, 15.417], [5.912, 5.158, 21.805], [2.37, 5.362, 19.691], [9.005, 4.539, 18.03], [4.229, 6.544, 19.715], [4.159, 3.742, 22.289], [2.388, 9.337, 18.244], [2.208, 6.785, 18.164], [5.912, 10.408, 21.815], [0.659, 5.108, 23.762], [7.657, 10.362, 23.776], [7.662, 5.109, 23.762], [2.41, 5.156, 21.806], [0.52, 6.534, 19.917], [4.478, 1.256, 19.614], [3.977, 8.02, 18.346], [7.657, 2.304, 23.818], [7.394, 1.19, 19.455], [7.657, 7.549, 23.82], [5.799, 8.938, 18.291], [5.909, 6.404, 23.392], [7.737, 8.261, 17.945], [4.158, 2.302, 23.82], [0.66, 8.996, 22.302], [0.826, 2.72, 18.25], [7.7, 2.911, 18.427], [2.41, 2.628, 22.004], [9.41, 7.882, 22.01], [7.659, 8.995, 22.301], [9.408, 10.408, 21.82], [5.789, 5.232, 19.512], [5.909, 7.881, 22.009], [2.409, 10.409, 21.817], [9.409, 6.403, 23.392], [9.408, 1.161, 23.401], [2.409, 6.404, 23.392], [0.53, 9.192, 20.207], [9.132, 5.655, 19.735], [0.659, 2.304, 23.816], [9.482, 0.262, 19.774], [5.909, 1.157, 23.399], [2.98, 8.884, 14.101], [0.662, 8.116, 18.553], [0.874, 4.396, 16.998], [0.845, 1.168, 19.889], [7.657, 4.099, 20.152], [2.636, 1.874, 18.257], [7.391, 6.624, 19.511], [9.408, 2.629, 22.006], [4.163, 10.36, 23.774], [4.035, 7.25, 16.493], [4.16, 5.108, 23.762], [9.342, 5.512, 15.323], [0.221, 1.314, 16.733], [5.76, 5.644, 17.544], [2.55, 5.636, 16.342], [9.41, 5.156, 21.804], [5.908, 2.629, 22.006], [7.658, 3.744, 22.287], [2.41, 7.882, 22.01], [3.14, 4.394, 18.016], [2.603, 0.283, 19.665], [2.409, 1.159, 23.4], [7.801, 9.277, 20.074], [0.659, 7.549, 23.821], [8.035, 2.069, 16.543], [8.687, 3.023, 14.009], [4.06, 3.973, 20.222], [4.664, 9.064, 13.841], [7.762, 9.914, 16.71], [8.38, 4.7, 14.076], [2.337, 5.673, 12.499], [9.365, 5.762, 13.017], [9.47, 7.003, 17.991], [9.069, 0.638, 16.372], [5.75, 3.32, 18.417], [1.148, 7.08, 12.308], [4.979, 9.687, 12.074], [10.068, 8.245, 14.177], [0.723, 6.8, 16.086], [9.167, 0.488, 14.582], [6.794, 5.115, 14.727], [10.024, 5.564, 16.9], [9.735, 9.681, 18.018], [4.057, 2.879, 18.749], [5.688, 6.152, 15.729], [9.487, 2.043, 18.789], [1.922, 4.264, 11.568], [4.103, 9.27, 20.195], [1.813, 5.654, 14.218], [0.056, 6.62, 14.156]]}, "run_times": ["melt and quench of 2 cells with the learned potential PET-MAD, 64 runs (170 atoms): 2,884 to 5,459 s each on 4 vCPUs (AMD EPYC).", "r²SCAN relaxation, 127 runs (170 atoms): 126 to 1,342 s each on 16 vCPUs (AMD EPYC, Intel Xeon).", "HSE06 single point, 4 runs (170 atoms): 478 to 1,537 s each on 16 vCPUs (AMD EPYC, Intel Xeon)."]}